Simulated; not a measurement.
{"formula": "HgVBr3", "space_group": "P-1", "property": "electric field gradients and quadrupole couplings", "method": {"name": "r²SCAN+U+rVV10 (U = 1 eV on V)", "program": "dft", "known_error": "These runs use the DFT code's usual PAW data, as the ground state did."}, "notes": ["The gradients are for atoms at rest. Vzz is the tensor's principal value of largest size. A coupling is the size of eQVzz/h, for the isotope's tabulated quadrupole moment Q (Stone, IAEA, INDC(NDS)-0833, 2021). A site's number counts its element's sites in the structure's order.", "Spin–orbit coupling is left out, which can move the gradients at and beside Hg. In our tests it moved some heavy elements' by next to nothing, and Bi's in Bi₂Se₃ by over half.", "We haven't compared a gradient at Hg with measurement, so the known error doesn't cover it.", "The gradients are those of the magnetic state, whose order, uneven filling of the orbitals or slight distortion can give a site a gradient or an asymmetry that the structure's symmetry forbids. Where it makes a site's atoms differ, the largest is given. An NQR line leaves out the hyperfine field of that order, which would split it.", "The remaining notes are on the crystal's structure and ground state.", "r²SCAN+U+rVV10 can choose the wrong magnetic order, or give one to a crystal that really has none.", "With a U, an order of the d orbitals can distort a crystal far more than it really does."], "caution": "Some of these results are doubtful; see the notes after them.", "values": {"sites": {"Hg": {"Vzz_1e21_V_per_m2": -1.11, "asymmetry": 0.5, "Vzz_axis": "at 18° to its shortest bond (to Hg)", "isotope": "201Hg", "quadrupole_coupling_size_MHz": 10.4, "highest_NQR_line_MHz": 5.42}, "V": {"Vzz_1e21_V_per_m2": -7.96, "asymmetry": 0.06, "isotope": "51V", "quadrupole_coupling_size_MHz": 10.0, "highest_NQR_line_MHz": 2.14}, "Br1": {"Vzz_1e21_V_per_m2": -25.5, "asymmetry": 0.03, "isotope": "79Br", "quadrupole_coupling_size_MHz": 190, "highest_NQR_line_MHz": 95.1}, "Br2": {"Vzz_1e21_V_per_m2": -16.2, "asymmetry": 0.46, "isotope": "79Br", "quadrupole_coupling_size_MHz": 121, "highest_NQR_line_MHz": 62.7}, "Br3": {"Vzz_1e21_V_per_m2": -16.7, "asymmetry": 0.39, "isotope": "79Br", "quadrupole_coupling_size_MHz": 125, "highest_NQR_line_MHz": 63.9}}}, "structure": {"cell": {"a": 6.337, "b": 6.349, "c": 9.579, "alpha": 89.29, "beta": 71.5, "gamma": 61.11}, "sites": [["Hg", "2i", 0.1752, 0.1516, 0.4918], ["V", "2i", 0.1699, 0.6705, 0.0005], ["Br", "2i", 0.0423, 0.4013, 0.1655], ["Br", "2i", 0.2546, 0.9487, 0.8359], ["Br", "2i", 0.3948, 0.696, 0.1657]], "relaxed_in": "r²SCAN+U+rVV10 (U = 1 eV on V)", "starting_structure": "a calculated one from the Alexandria database"}, "ground_state": {"method": "r²SCAN+U+rVV10", "program": "dft", "energy_above_hull_meV_per_atom": 169, "magnetic_order": "ferromagnetic", "kind_of_order_is_decided_in_this_method": false}, "notes_on_the_results": {"notes": ["At V, Br1, Br2 and Br3, a coarser mesh of k-points may change the gradient by up to a quarter, or by 0.04 × 10²¹ V/m² where it is small.", "The remaining notes are on the crystal's structure and ground state.", "The crystal's relaxation began in space group R-3 with 10 atoms in the primitive cell, and didn't keep that symmetry.", "The magnetic order is undecided, since the lowest states are too close to rank with confidence.", "The electrons with a U may settle in several states, and this is the lowest that a search found in this cell.", "The crystal comes out as a metal with its U, which suits insulators: a U favours moments, and an order of charges or orbitals that would open a gap can be missed."]}, "run_times": {"this_property": ["r²SCAN+U+rVV10 single point with electric field gradients (10 atoms, 1,470 k-points, spin-polarised): 9.7 min on 16 vCPUs (Intel Xeon).", "r²SCAN+U+rVV10 single point with electric field gradients on a coarser k-mesh as a check (10 atoms, 600 k-points, spin-polarised): 6.8 min on 16 vCPUs (Intel Xeon).", "Together these used 4.4 vCPU-hours."]}}